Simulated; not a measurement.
{"formula": "CrN", "space_group": "Pmmn", "property": "the elastic constants, and the bulk, shear and Young's moduli", "method": {"name": "small strains, starting from the crystal as relaxed in vdW-DF-cx", "program": "VASP 6.6.1", "run_in": "vdW-DF-cx", "as_run": ["VASP strained the relaxed crystal, in vdW-DF-cx."], "by_quantity": ["elastic constant C₁₁, elastic constant C₁₂, elastic constant C₁₃, elastic constant C₃₃, elastic constant C₄₄, elastic constant C₆₆: vdW-DF-cx; in the listed cell's axes, as a mean over any domains of the calculated Pmmn structure"], "in_general": "The cell is strained slightly along each independent direction, its atoms are relaxed, and the elastic constants are read from the stresses, in the ground state's own method and magnetic order. The moduli are Hill's means for a dense polycrystal at 0 K. They say how a perfect crystal gives at first, and nothing of when it yields or breaks. Our DFT code, VASP or ABINIT gives the forces and stresses, and our own scripts fit the constants to them. Outside our DFT code they also relax the atoms, and they correct VASP's stress for its cutoff."}, "notes": ["VASP strained the relaxed crystal, in vdW-DF-cx."], "structure": {"origin_choice": 2, "cell": {"a": 2.975, "b": 4.038, "c": 2.823}, "sites": [["Cr", "2a", 0.25, 0.25, 0.2018], ["N", "2b", 0.25, 0.75, 0.2892]], "relaxed_in": "vdW-DF-cx", "starting_structure": "a measured one from the Crystallography Open Database"}, "values": {"bulk_modulus_in_GPa": 269, "shear_modulus_in_GPa": 156, "Young's_modulus_in_GPa": 391}, "notes_on_the_results": {"notes": ["Elastic constants in GPa (atoms relaxed under strains of about 2%, x along a and y in the plane of a and b): C₁₁ = 559, C₁₂ = 106, C₁₃ = 221, C₂₂ = 547, C₂₃ = 106, C₃₃ = 462, C₄₄ = 89.0, C₅₅ = 248, C₆₆ = 121.", "A polycrystal, by Hill's mean: bulk modulus 269 GPa, shear modulus 156 GPa, Young's modulus 391 GPa, Poisson's ratio 0.26."]}, "run_times": {"this_calculation": ["The learned potential PET-OMat, finite-difference Hessian to precondition DFT's relaxation, 7 runs (8 atoms): 8 to 10 s each on 4 vCPUs (AMD EPYC), summing to 64 s.", "VASP, vdW-DF-cx relaxation in a fixed cell for the elastic constants, 7 runs (8 atoms, 4,692 k-points, spin-polarised): from 30 min (3 steps) to 5.1 h (7 steps) on 16 vCPUs, summing to 21 h.", "Together these used 339 vCPU-hours."]}}